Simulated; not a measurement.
{"formula": "C14H9Cl2N", "space_group": "P-1", "property": "electric field gradients and quadrupole couplings", "method": {"name": "r²SCAN+rVV10", "program": "dft", "known_error": "In our tests on 74 crystals, 83 quadrupole couplings of various elements lay typically 10% from the measured ones, and within 25% four times in five, though small ones can be far off."}, "notes": ["The gradients are for atoms at rest. Vzz is the tensor's principal value of largest size. A coupling is the size of eQVzz/h, for the isotope's tabulated quadrupole moment Q (Stone, IAEA, INDC(NDS)-0833, 2021). A site's number counts its element's sites in the structure's order.", "Our tests had no ²H, and no ¹⁴N in a molecule. Where water or a CH₃, NH₃ or NH₄ group turns, a measured coupling is an average, and can be far smaller.", "The remaining notes are on the crystal's structure and ground state.", "In a crystal of molecules, the gap in r²SCAN+rVV10 was typically 35 to 45% narrower than by G₀W₀ in our tests."], "caution": "Some of these results are doubtful; see the notes after them.", "values": {"sites": {"C1": {"Vzz_1e21_V_per_m2": 2.9, "asymmetry": 0.12}, "C2": {"Vzz_1e21_V_per_m2": 2.35, "asymmetry": 0.98}, "C3": {"Vzz_1e21_V_per_m2": -2.86, "asymmetry": 0.52}, "C4": {"Vzz_1e21_V_per_m2": 2.82, "asymmetry": 0.25}, "C5": {"Vzz_1e21_V_per_m2": 1.78, "asymmetry": 0.67}, "C6": {"Vzz_1e21_V_per_m2": 2.55, "asymmetry": 0.27}, "C7": {"Vzz_1e21_V_per_m2": 2.69, "asymmetry": 0.04}, "C8": {"Vzz_1e21_V_per_m2": 3.04, "asymmetry": 0.29}, "C9": {"Vzz_1e21_V_per_m2": 4.8, "asymmetry": 0.3}, "C10": {"Vzz_1e21_V_per_m2": 3.48, "asymmetry": 0.13}, "C11": {"Vzz_1e21_V_per_m2": 2.61, "asymmetry": 0.46}, "C12": {"Vzz_1e21_V_per_m2": 3.2, "asymmetry": 0.1}, "C13": {"Vzz_1e21_V_per_m2": 3.14, "asymmetry": 0.17}, "C14": {"Vzz_1e21_V_per_m2": 3.13, "asymmetry": 0.1}, "H1": {"Vzz_1e21_V_per_m2": 2.84, "asymmetry": 0.07, "isotope": "2H", "quadrupole_coupling_size_MHz": 0.196, "highest_NQR_line_MHz": 0.151}, "H2": {"Vzz_1e21_V_per_m2": 2.77, "asymmetry": 0.05, "isotope": "2H", "quadrupole_coupling_size_MHz": 0.192, "highest_NQR_line_MHz": 0.146}, "H3": {"Vzz_1e21_V_per_m2": 2.85, "asymmetry": 0.07, "isotope": "2H", "quadrupole_coupling_size_MHz": 0.197, "highest_NQR_line_MHz": 0.151}, "H4": {"Vzz_1e21_V_per_m2": 2.71, "asymmetry": 0.03, "isotope": "2H", "quadrupole_coupling_size_MHz": 0.187, "highest_NQR_line_MHz": 0.142}, "H5": {"Vzz_1e21_V_per_m2": 2.87, "asymmetry": 0.06, "isotope": "2H", "quadrupole_coupling_size_MHz": 0.198, "highest_NQR_line_MHz": 0.152}, "H6": {"Vzz_1e21_V_per_m2": 2.81, "asymmetry": 0.07, "isotope": "2H", "quadrupole_coupling_size_MHz": 0.194, "highest_NQR_line_MHz": 0.149}, "H7": {"Vzz_1e21_V_per_m2": 2.87, "asymmetry": 0.08, "isotope": "2H", "quadrupole_coupling_size_MHz": 0.198, "highest_NQR_line_MHz": 0.152}, "H8": {"Vzz_1e21_V_per_m2": 2.88, "asymmetry": 0.04, "isotope": "2H", "quadrupole_coupling_size_MHz": 0.199, "highest_NQR_line_MHz": 0.151}, "H9": {"Vzz_1e21_V_per_m2": 2.83, "asymmetry": 0.06, "isotope": "2H", "quadrupole_coupling_size_MHz": 0.195, "highest_NQR_line_MHz": 0.149}, "N": {"Vzz_1e21_V_per_m2": -9.32, "asymmetry": 0.09, "isotope": "14N", "quadrupole_coupling_size_MHz": 4.61, "highest_NQR_line_MHz": 3.56}, "Cl1": {"Vzz_1e21_V_per_m2": 33.5, "asymmetry": 0.18, "Vzz_axis": "towards a neighbouring C", "isotope": "35Cl", "quadrupole_coupling_size_MHz": 66.2, "highest_NQR_line_MHz": 33.3}, "Cl2": {"Vzz_1e21_V_per_m2": 34.8, "asymmetry": 0.01, "Vzz_axis": "towards a neighbouring C", "isotope": "35Cl", "quadrupole_coupling_size_MHz": 68.8, "highest_NQR_line_MHz": 34.4}}}, "structure": {"cell": {"a": 6.801, "b": 8.074, "c": 10.525, "alpha": 78.08, "beta": 76.53, "gamma": 85.67}, "sites": [["C", "2i", 0.0116, 0.1778, 0.3211], ["C", "2i", 0.0451, 0.2487, 0.5317], ["C", "2i", 0.0784, 0.3113, 0.7271], ["C", "2i", 0.0947, 0.1065, 0.208], ["C", "2i", 0.1153, 0.61, 0.2465], ["C", "2i", 0.1308, 0.1775, 0.4156], ["C", "2i", 0.154, 0.6802, 0.4519], ["C", "2i", 0.1886, 0.7504, 0.6579], ["C", "2i", 0.1962, 0.5328, 0.128], ["C", "2i", 0.2297, 0.6087, 0.339], ["C", "2i", 0.2685, 0.682, 0.5488], ["C", "2i", 0.2888, 0.0383, 0.1888], ["C", "2i", 0.3284, 0.1082, 0.3934], ["C", "2i", 0.4065, 0.0394, 0.282], ["H", "2i", 0.003, 0.1066, 0.1363], ["H", "2i", 0.0794, 0.482, 0.0933], ["H", "2i", 0.2761, 0.7511, 0.7316], ["H", "2i", 0.312, 0.4357, 0.1453], ["H", "2i", 0.3503, 0.9822, 0.1022], ["H", "2i", 0.3812, 0.5519, 0.3236], ["H", "2i", 0.4223, 0.6301, 0.5319], ["H", "2i", 0.4168, 0.1095, 0.4662], ["H", "2i", 0.442, 0.017, 0.7323], ["N", "2i", 0.1573, 0.2462, 0.6227], ["Cl", "2i", 0.2292, 0.2986, 0.8434], ["Cl", "2i", 0.3224, 0.6908, 0.9882]], "relaxed_in": "r²SCAN+rVV10", "starting_structure": "a measured one from the Crystallography Open Database"}, "ground_state": {"method": "r²SCAN+rVV10", "program": "dft", "energy_above_hull_meV_per_atom": 222, "magnetic_order": "none"}, "notes_on_the_results": {"notes": ["By Löwdin's projections, Cl1's p orbital along the axis of Vzz holds 1.29 electrons, and the two across it 1.93 each on average; Cl2's p orbital along the axis of Vzz holds 1.29 electrons, and the two across it 1.96 each on average. These counts move charge from anions to cations, so they compare only between sites with like neighbours, and to about 0.03 electron. In our tests such counts followed large changes of a gradient, but not always those of about 10%.", "Where the asymmetry is near 1, Vzz's sign and axis say little.", "The remaining notes are on the crystal's structure and ground state.", "Its volume ends 6% smaller than in the measured structure from which it began. The calculation leaves out thermal and zero-point expansion."]}, "run_times": {"this_property": ["r²SCAN+rVV10 single point with electric field gradients (52 atoms, 84 k-points): 24 s on 16 vCPUs (AMD EPYC).", "r²SCAN+rVV10 single point (52 atoms, 84 k-points): 37 s on 16 vCPUs (AMD EPYC).", "Together these used 16 vCPU-minutes."]}}